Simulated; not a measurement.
{"formula": "Sc5InGa4", "space_group": "P4/mmm", "property": "optical response and colour of a metal", "method": {"name": "r²SCAN", "program": "dft", "known_error": "In our tests on 21 metals, its reflectance near 633 nm missed the measured one by 4 percentage points in the median, but by 19 to 28 in copper, TiN and AuAl₂, and in an earlier test by 38 in VN."}, "notes": ["The spectrum is that of independent particles, without local fields or spin–orbit coupling. The free electrons' damping isn't calculated, but taken as 0.1 eV. The transitions between bands are smeared by 0.1 eV, and their lifetimes, which would smooth peaks and dips, are left out.", "A reflectance is a flat surface's at normal incidence, and the colour is that of its mirror reflection in daylight. They and ε are means over polarisations. The film is free-standing and has that mean ε, and the sunlight is AM1.5G. The sphere is far smaller than the wavelength, and a value for a range is a mean over photon energy.", "These are the figures of the magnetic order that is given, and can change much with that order. The plasma energy and colour can be far off if the moments are false.", "The lowest plasmon is taken as the first energy at which ε₁ rises through zero with an ε₂ under 2, or under 5 if that zero is sharp. The strongest peak of energy loss can lie far higher. Over 8 eV ε₁ often grazes zero, so the plasmon can be many eV wide, and another zero could have counted. Its energy hasn't been tested against measurement."], "caution": "The crystal's structure or ground state is in some doubt; see the notes after the results.", "values": {"unscreened_plasma_energy_of_free_electrons_eV": 3.11, "least_unscreened_plasma_energy_over_polarisations_eV": 2.24, "polarisation_of_plasmon_and_onset": "across c", "lowest_plasmon_eV": 13.97, "interband_onset_eV": null, "reflectance_percent": {"450 nm": 55, "550 nm": 57, "633 nm": 58, "650 nm": 58}, "permittivity_at_633_nm": {"ε1": -1.2, "ε2": 25}, "interband_ε2": {"0.5 eV": 42, "0.75 eV": 30, "1 eV": 33, "1.25 eV": 36, "1.5 eV": 34, "2 eV": 24, "3 eV": 16, "5 eV": 9.0}, "plasmonic_quality_−ε1/ε2_at_633_nm": 0.05, "colour_CIELAB": {"L*": 80, "a*": 0, "b*": 1, "C*": 1}, "sunlight_absorbed_by_an_opaque_piece_percent": 41, "daylight_through_a_10_nm_film_percent": 20, "width_of_hyperbolic_range_eV": 0.0, "absorption_of_a_small_sphere_in_water_um2_per_um3": {"400 to 700 nm": 14, "700 to 1350 nm": 3.9}, "mean_interband_ε2_from_800_to_2500_nm": 34}, "structure": {"cell": {"a": 3.328, "c": 17.512}, "sites": [["Sc", "1a", 0, 0, 0], ["Sc", "2g", 0, 0, 0.1918], ["Sc", "2g", 0, 0, 0.386], ["In", "1d", 0.5, 0.5, 0.5], ["Ga", "2h", 0.5, 0.5, 0.0957], ["Ga", "2h", 0.5, 0.5, 0.2892]], "relaxed_in": "r²SCAN", "starting_structure": "a calculated one from the Alexandria database"}, "ground_state": {"method": "r²SCAN", "program": "dft", "energy_above_hull_meV_per_atom": 53, "magnetic_order": "antiferromagnetic"}, "notes_on_the_results": {"notes": ["The free electrons' plasma energy is 3.11 eV (3.5 across c and 2.2 along c). The plasmon is given for light polarised across c, where the crystal conducts best. That polarisation's ε₁ first rises through zero at 0.62 eV, but with an ε₂ of 24 that is too damped to count as a plasmon. The lowest zero that is sharp, or has little loss, is the plasmon at 13.97 eV.", "Up to 8 eV, the mean ε₂ of the transitions between bands has local peaks of 37 at 1.3 eV and 12 at 5.7 eV. For light polarised across c, the ε₂ of the transitions between bands is already over 1 at 0.3 eV, the lowest energy that is looked at, so no onset is given. A clear window, in which it stays under 1 just above the plasmon, is looked for only where the plasmon lies under 5 eV.", "The absorption of a small sphere of it in water has no strong, clear peak between 0.5 and 5 eV, but rises to 52 μm² per μm³ by 5 eV. The sphere's plasmon needs ε₁ near −3.5 and a small ε₂.", "From 4.85 eV to 5.57 eV, ε₁ is negative for one polarisation and positive for another, and that is the widest of several such stretches. But to count as hyperbolic it has to be larger in size than ε₂ in both, and no such range is 0.05 eV wide. Within that stretch it comes nearest at 5.44 eV, where ε is −1.1 + 11i across c and 0.64 + 9.8i along c.", "The remaining notes are on the crystal's structure and ground state.", "Only some starts reach its moments, and DFT often gives such a metal moments that the real one lacks, so this one's may not be real."]}, "run_times": {"this_property": ["r²SCAN single point with independent-particle optics (10 atoms, 484 k-points, 242-point k-mesh for the optics, 145 bands, k·p interpolation between the k-points, spin-polarised): 78 s on 16 vCPUs (AMD EPYC)."]}}